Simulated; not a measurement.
{"formula": "LaPtGa2Ge", "space_group": "I4mm", "property": "surface energy and work function", "of": {"face": "(0 0 1)", "terminations": ["La, with Ge at 0.84 Å beneath it as cut", "Pt, with 2 Ga at 1.16 Å beneath it as cut"]}, "method": {"name": "r²SCAN on a slab", "program": "dft", "known_error": "In our r²SCAN tests, work functions were 0.2 eV too low on average and up to 0.7 (37 faces of 16 crystals), and five elements' mean surface energies within 21% of measurement; compounds' are untested."}, "notes": ["The surface stress is rough: in our test on one face of a metal, it went from 0.8 to 1.9 N/m with the mesh and the thickness.", "The cut breaks 20.9 La–Ga (3.52 Å), 20.9 La–Pt (3.48 Å) and 5.2 Pt–Ge (2.44 Å) bonds per nm², for the two new faces together.", "The slab's two sides differ, so its energy and stress are their means, and any pair of numbers is in the order of the terminations.", "The slab is bare and stoichiometric. A learned potential (PET-OMat) chose its cut and starting positions, from which r²SCAN relaxed it, with its middle held. A reconstruction may have been missed, and no other thickness was tried.", "The values leave out spin–orbit coupling."], "values": {"mean_surface_energy_J_per_m2": 1.44, "work_function_eV": [2.63, 4.77], "mean_tensile_surface_stress_averaged_over_directions_N_per_m": -0.1, "outer_atoms_move_out_from_slab_middle_A": [{"La": -0.24}, {"Pt": -0.11}]}, "structure": {"cell": {"a": 4.372, "c": 10.539}, "sites": [["La", "2a", 0, 0, 0], ["Pt", "2a", 0, 0, 0.3484], ["Ga", "4b", 0, 0.5, 0.238], ["Ge", "2a", 0, 0, 0.58]], "relaxed_in": "r²SCAN", "starting_structure": "a guess, made by putting other elements into another crystal's structure, and relaxing or resizing it with learned potentials", "slab": {"atoms": 15, "thickness_A": 15.8, "surface_cell": {"a": 4.37, "b": 4.37, "gamma": 90.0}}}, "ground_state": {"method": "r²SCAN", "program": "dft", "energy_above_hull_meV_per_atom": 0, "magnetic_order": "none"}, "notes_on_the_results": {"notes": ["Another cut of this face gives 1.46 J/m², as the mean of its two sides."]}, "run_times": {"this_property": ["The learned potential PET-OMat, first guess at the structure, which DFT may not use (5 atoms): 7 s on 4 vCPUs (AMD EPYC).", "The learned potential PET-OMat, screening and relaxations of candidate slabs, 3 runs (at most 112 atoms): from 32 s (1 face) to 2.7 min (12 faces) on 16 vCPUs (AMD EPYC), summing to 3.8 min.", "r²SCAN relaxation in a fixed cell, 5 runs (cell with vacuum): from 20 s (15 atoms, 81 k-points, 5 steps) to 2.4 min (40 atoms, 30 k-points, 6 steps) on 16 vCPUs (AMD EPYC), summing to 6.9 min.", "r²SCAN single point, 6 runs: from 30 s (10 atoms, 1,183 k-points) to 2.3 min (40 atoms, 63 k-points, cell with vacuum) on 16 vCPUs, summing to 6.4 min.", "r²SCAN single point, 4 runs: from 18 s (5 atoms, 13×13×13 k-mesh) to 86 s (5 atoms, 2,025 k-points) on 4 vCPUs (AMD EPYC), summing to 3.6 min.", "Together these used 4.8 vCPU-hours.", "These runs were for 5 cuts of its faces together."]}}